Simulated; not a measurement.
{"formula": "Sc(NH3)2Cl3", "space_group": "P-1", "property": "effective masses", "method": {"name": "r²SCAN+rVV10 without spin–orbit coupling or phonons, as the bare bands' conductivity masses, averaged over each edge's carriers at 300 K", "program": "The DFT code and BoltzTraP2 26.3.1"}, "notes": ["A carrier's mass is the harmonic mean over directions.", "The distance to the next band is the least at one k-point, among the states within 0.1 eV of the edge.", "Values are capped at 50 mₑ. A heavier mass is only rough, and the interpolation's noise can make it far too light.", "Coordinates of k are in the reciprocal axes of the conventional cell.", "The remaining notes are on the crystal's structure and ground state.", "In a crystal of molecules, the gap in r²SCAN+rVV10 was typically 35 to 45% narrower than by G₀W₀ in our tests."], "caution": "Some of these results are doubtful; see the notes after them.", "structure": {"cell": {"a": 6.833, "b": 9.517, "c": 10.744, "alpha": 105.27, "beta": 91.35, "gamma": 109.06}, "sites": [["Sc", "2i", 0.1638, 0.2897, 0.1904], ["Sc", "2i", 0.3186, 0.7214, 0.3027], ["N", "2i", 0.1639, 0.2984, 0.4044], ["N", "2i", 0.1908, 0.3175, 0.9874], ["N", "2i", 0.3615, 0.0989, 0.6506], ["N", "2i", 0.3839, 0.1554, 0.1665], ["H", "2i", 0.0171, 0.2836, 0.4305], ["H", "2i", 0.0645, 0.2439, 0.9228], ["H", "2i", 0.2082, 0.2139, 0.4249], ["H", "2i", 0.2042, 0.4273, 0.9865], ["H", "2i", 0.2588, 0.4018, 0.4651], ["H", "2i", 0.2468, 0.1463, 0.6651], ["H", "2i", 0.3196, 0.2985, 0.9508], ["H", "2i", 0.3115, 0.0381, 0.1409], ["H", "2i", 0.3358, 0.026, 0.7078], ["H", "2i", 0.3269, 0.03, 0.5568], ["H", "2i", 0.4792, 0.1849, 0.251], ["H", "2i", 0.4805, 0.1777, 0.0976], ["Cl", "2i", 0.0126, 0.5124, 0.7586], ["Cl", "2i", 0.1371, 0.9074, 0.3429], ["Cl", "2i", 0.1473, 0.9305, 0.8711], ["Cl", "2i", 0.3385, 0.7195, 0.5313], ["Cl", "2i", 0.3367, 0.7275, 0.0762], ["Cl", "2i", 0.4984, 0.479, 0.7441]], "relaxed_in": "r²SCAN+rVV10", "starting_structure": "a measured one from the Crystallography Open Database"}, "values": {"electron_mass_mₑ": 5.3, "electron_masses_by_direction_mₑ": {"at 5° from a": 2.3, "at 16° from the normal to the ac plane": 7.6, "at 2° from the normal to the ab plane": "over 50"}, "electron_density_of_states_mass_mₑ": 5.8, "effective_density_of_conduction_states_at_300_K_per_cm3": 3.5e+20, "conduction_bottom_at": "zone-boundary point k = (0, 0.5, 0)", "distance_to_the_next_conduction_band_eV": 0.0, "hole_mass_mₑ": 10, "hole_masses_by_direction_mₑ": {"at 4° from [1−11]": 4.2, "at 15° from [011]": 19, "at 24° from [110]": "over 50"}, "hole_density_of_states_mass_mₑ": 13, "effective_density_of_valence_states_at_300_K_per_cm3": 1.2e+21, "valence_top_at": "near k = (0.29, −0.5, 0.19)", "distance_to_the_next_valence_band_eV": 0.0}, "ground_state": {"method": "r²SCAN+rVV10", "program": "dft", "energy_above_hull_meV_per_atom": 0, "magnetic_order": "none"}, "notes_on_the_results": {"notes": ["Electrons, whose edge lies at the zone-boundary point k = (0, 0.5, 0): 2.33 mₑ at 5° from a, 7.64 at 16° from the normal to the ac plane and 170 at 2° from the normal to the ab plane, with a harmonic mean of 5.30. Their density-of-states mass, with all bands and valleys, is 5.84 mₑ. At the edge's own wavevector, the next band lies 0.05 eV higher. Among the states within 0.1 eV of the edge, that vertical distance falls to zero.", "Holes, whose edge lies at a point near k = (0.29, −0.5, 0.19): 4.21 mₑ at 4° from [1−11], 19.0 at 15° from [011] and 100 at 24° from [110], with a harmonic mean of 10.0. Their density-of-states mass, with all bands and valleys, is 13.1 mₑ. At the edge's own wavevector, the next band lies 0.16 eV lower. Among the states within 0.1 eV of the edge, that vertical distance falls to zero.", "HSE06 puts the valence top near k = (0.07, 0.37, 0.24), so the holes' masses may differ from these."], "on_the_method": {"known_error": "We have no test on crystals of molecules or on bands as narrow as its electrons' and holes', whose masses depend strongly on the functional, and whose real carriers often hop as small polarons."}}, "run_times": {"this_property": ["r²SCAN+rVV10 single point with band energies, 6 runs (48 atoms, 16 k-points): from 8 s (bands at 1 k-point) to 54 s (bands at 292 k-points) on 16 vCPUs (AMD EPYC), summing to 3.2 min.", "BoltzTraP2, band interpolation and Boltzmann transport (48 atoms, 19 bands, 404 irreducible k-points): 10 s on 4 vCPUs (AMD EPYC).", "Together these used 53 vCPU-minutes."]}}